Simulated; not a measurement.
{"formula": "CrRuIr4", "space_group": "C2/m", "property": "Bader charges", "method": {"name": "r²SCAN, with Bader's analysis of the density", "program": "our DFT code", "known_error": "In our tests on over 100 crystals, our DFT code's and VASP's mean charges of an element differed by 0.01 e in the median, and by about 0.3 e at most, in perchlorates, where our DFT code's match a calculation with all the electrons."}, "notes": ["A Bader charge is not an oxidation state: in a salt it's usually smaller, and in an alloy it also counts how the atoms share the space.", "Our own script averages the atoms' charges, and gives any maximum of the density on a bond between two like atoms of a non-metal or metalloid to those atoms.", "Electrons between the atoms, as in an electride, count as an atom's unless the density has a maximum there.", "The values leave out spin–orbit coupling.", "The remaining notes are on the crystal's structure and ground state.", "r²SCAN puts the magnetic metals Cr, Fe and Co too low in energy beside many of their compounds, so one that has been made can seem unstable, most of all where that element is among its competing phases.", "r²SCAN can give a metal moments that are too large, or that the real one lacks, and can choose the wrong order."], "caution": "The crystal's structure or ground state is in some doubt; see the notes after the results.", "structure": {"cell": {"a": 4.672, "b": 8.099, "c": 4.669, "beta": 109.7}, "sites": [["Cr", "2a", 0, 0, 0], ["Ru", "2d", 0, 0.5, 0.5], ["Ir", "4g", 0, 0.3354, 0], ["Ir", "4h", 0, 0.1653, 0.5]], "relaxed_in": "r²SCAN", "starting_structure": "a calculated one from the Alexandria database"}, "values": {"mean_charges_e": {"Cr": 1.08, "Ru": 0.2, "Ir": -0.32}, "mean_basin_volumes_Å3": {"Cr": 8.9, "Ru": 13.1, "Ir": 15.3}}, "ground_state": {"method": "r²SCAN", "program": "our DFT code", "energy_above_hull_meV_per_atom": 79, "magnetic_order": "antiferromagnetic"}, "notes_on_the_results": {"notes": ["The remaining notes are on the crystal's structure and ground state.", "In its magnetic order, a distortion shifts atoms by up to 0.01 Å, which is averaged out in the structure that is given."]}, "run_times": {"this_property": ["Our DFT code, r²SCAN single point with Bader charges (12 atoms, 486 k-points, spin-polarised): 99 s on 16 vCPUs (Intel Xeon)."]}}